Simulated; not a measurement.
{"formula": "TiTa2Nb2", "space_group": "C2/m", "property": "orbital make-up of the electronic states", "method": {"name": "r²SCAN, with Löwdin's projections of the states", "program": "our DFT code", "known_error": "In our tests on 61 crystals, our DFT code and VASP agreed within 0.05 eV on a centre and 1 point on a share nine times in ten, but another choice of orbitals often changes a share by 10 to 60% of itself, and typically moves a centre by 0.1 eV, or by 0.3 for an early metal's d and 0.7 for a metal's p."}, "notes": ["Our DFT code projects the states on free atoms' orbitals, made orthogonal by Löwdin's method, and our own script averages over energy, so counts and shares are approximate.", "A shell's centre is the mean energy of the middle 80% of its filled states, over all its element's atoms, and its marks are the means around their 10% and 90% points. Its count includes its share of the bonds, so a formally empty shell has one too.", "Energies are from the Fermi level, and states are counted down to −17 eV. A shell may have gaps between its marks, so its centre is a mean and needn't be a level. Weight in a distant band can pull a mark far out, and the centre too.", "Densities of states are of both spins, and are converged to about 5%, except beside narrow peaks and in dips. Those at the Fermi level are averaged over about 0.1 eV, so beside a steep edge they take in its tail.", "The rest of the states lies in shells that aren't named, such as most elements' outer s, or in no orbital, as between the atoms. Most metals' empty p shells aren't projected on, so their neighbours' counts and shares take in part of that weight.", "These states are calculated without spin–orbit coupling, which would split Ta 5d."], "values": {"filled_shells": {"Ti 3d": {"electrons_per_atom": 2.8, "centre_eV": -1.22, "lower_mark_eV": -2.9, "upper_mark_eV": -0.2}, "Ta 5d": {"electrons_per_atom": 4.0, "centre_eV": -1.74, "lower_mark_eV": -3.5, "upper_mark_eV": -0.3}, "Nb 4d": {"electrons_per_atom": 4.4, "centre_eV": -1.6, "lower_mark_eV": -3.4, "upper_mark_eV": -0.3}}, "states_at_the_fermi_level_per_eV_per_atom": 1.55, "mean_states_per_eV_per_atom_in_ranges_from_the_fermi_level": {"−1.5 to 0 eV": 1.56, "−0.3 to 0 eV": 1.5, "0 to 0.3 eV": 1.29, "0 to 1.5 eV": 0.75}, "shares_at_the_fermi_level_percent": {"Ta 5d": 33, "Nb 4d": 30, "Ti 3d": 21, "the rest": 16}, "states_at_the_fermi_level_per_eV_per_atom_of_its_element": {"Ti 3d": 1.61, "Ta 5d": 1.28, "Nb 4d": 1.18}}, "structure": {"cell": {"a": 13.615, "b": 4.642, "c": 2.851, "beta": 98.08}, "sites": [["Ti", "2a", 0, 0, 0], ["Ta", "4i", 0.2001, 0, 0.7699], ["Nb", "4i", 0.4013, 0, 0.5837]], "relaxed_in": "r²SCAN", "starting_structure": "a calculated one from the Alexandria database"}, "ground_state": {"method": "r²SCAN", "program": "our DFT code", "energy_above_hull_meV_per_atom": 29, "magnetic_order": "none"}, "notes_on_the_results": {"notes": ["Within 1.5 eV of the Fermi level the density of states, per eV and atom and averaged over about 0.1 eV, is highest (1.83) at −1.25 eV. It stays above half of that from −1.63 to +0.58 eV, which reaches beyond those 1.5 eV. Within 1.5 eV of the Fermi level it is lowest (0.38) at +1.30 eV."]}, "run_times": {"this_property": ["Our DFT code, r²SCAN single point with density of states (5 atoms, 832 k-points, 5,175-point k-mesh for the density of states): 33 s on 16 vCPUs (AMD EPYC)."]}}